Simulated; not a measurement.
{"fragment": "COOH", "formula": "CHO2", "covered_by": "Cl*, 8 in the cell, or 7.8 a nm²", "face": "Ir(111)", "about": "Part of a network of reactions for the thermal atomic layer deposition of Ir on itself. The slab was cut from the crystal at rev-vdW-DF2's lattice (a = 3.859 Å), and is 11.1 Å thick, with its lowest 67% of atoms held. In rev-vdW-DF2's tests of this slab with Cl, CO and an adatom, a finer k-mesh than the energies' moved an energy of adsorption by up to 0.02 eV (1.0%), a wider cell (where the site was the same) by 0.05 eV (2.3%), and more held layers by 0.06 eV (2.9%), where the percentages are of those energies' mean size.", "method": "Plane-wave PAW DFT in our DFT code. rev-vdW-DF2 made the structures and vibrations, from starts that learned potentials proposed, and r²SCAN+rVV10, optB88-vdW and RPBE are single points on those structures. optB88-vdW is close kin to rev-vdW-DF2, so their agreement shows little. RPBE has no dispersion, so it binds large fragments too weakly, to the slab and to each other. A star marks what is adsorbed. Energies are electronic, with no zero-point energy unless they say so. PET-MAD ran with D3 dispersion. The slab is Ir96, with its lowest 64 atoms held, in a cell of 1.03 nm² by 27.5 Å, with a dipole correction. Its k-mesh is 2×2 shifted for structures and 3×3 shifted for energies, which are extrapolated from a Gaussian smearing of 0.2 eV. Each energy had a search for lower electronic states. rev-vdW-DF2's also tested for a magnet, and the other methods have spin only where it found one. In a bond or a structure the slab's atoms are marked (s) and the layer's (l), and z is from the slab's highest atom under the layer alone. Atoms count as bonded within 1.22 times the sum of their covalent radii plus 0.1 Å, and hollows of different stacking aren't told apart. Wavenumbers are with the slab held still, so by the reduced mass the stretch of a bond to one of its atoms is too low, by up to about half where that atom is much the lighter. The layer is held still too, so the stretch of a heavy atom's bond to one of its light atoms can be several times too low. The layer's copies are spectators, and whatever the equation names is added to them. Every structure has that same count, which stay whole on the slab but are arranged anew, and its energy is taken against the layer alone, as its own search arranged it, which needn't be the lowest way. What is added can squeeze the spectators into the rest of a small cell, which can cost more than on a wide face at this coverage. Only a metal atom that is added, bare or in a complex, may bond to spectators, and not if one of its ligands is their like. Any other bond to one counts as another species, and so as another step. Whether such a layer would form, or last at a process's temperature, isn't tested here.", "the_layer_alone_in_rev-vdW-DF2": {"copies_by_their_bonds": {"Cl to 1 Ir": 4, "Cl to 3 Ir": 4}}, "known_errors": ["Against 9 binding energies of H, O and small molecules on Ru, Rh and Ir, derived from measurements, the mean absolute error was 0.33 eV (29% of the mean size) in rev-vdW-DF2, 0.49 (43%) in r²SCAN+rVV10, 0.33 (29%) in optB88-vdW and 0.29 (25%) in RPBE. In rev-vdW-DF2, all of them were too strong. RPBE's error is mostly that of NH₃ and two alkanes, which it binds too weakly or not at all. In rev-vdW-DF2, 7 differences between them of over 0.2 eV (0.61 on average) were 25% off, and 100% had the right sign. So rev-vdW-DF2 missed our pass mark (0.2 eV and 25%, with differences under 50% off and 85% right in sign). Trends between faces are barely tested. No measured case had a halogen, a precursor or a large ligand, or was on Mo or a compound.", "That check is of clean faces. Among spectators only two values were checked, water's binding among O on Ru and CO's barrier to burning among O on Rh (with 0.44 of a layer, against the measured 0.5), and the mean absolute error was 0.18 eV (20% of the mean size) in rev-vdW-DF2, 0.33 (37%) in r²SCAN+rVV10, 0.18 (21%) in optB88-vdW and 0.27 (30%) in RPBE. These are too few for a pass.", "A lower arrangement may exist. A fragment that is no step's reactant has seldom had such a start.", "Of 161 random states and tops on covered faces, a search twice as long from another seed found one lower by over 0.1 eV for 29 (18%), by 1.12 eV at most, and only a higher one for 25. It found one for 1 of the 2 that had none.", "In 14 random cases with no spin in the narrower cells, VASP's r²SCAN+rVV10 gave the saddles' heights over their two ends within 0.008 eV of this program's on average (1.0% of their mean size), and 0.04 eV at worst."], "search": "The learned potential PET-MAD relaxed 72 starts, and then 32 changes to the lowest. Some were set aside, as it bonded to a spectator (20 starts); a spectator rose out of contact with the slab (5 starts); it broke up (1 start). Another learned potential relaxed the lowest again. DFT relaxed 5 of the proposed structures.", "reaction": "2 H2O(g) + CH4(g) → COOH* + 3.5 H2(g)", "its_energy_eV": {"covered": {"rev-vdW-DF2": 1.56, "r²SCAN+rVV10": 1.67, "optB88-vdW": 1.45, "RPBE": 2.79, "range": "1.34 eV, 72% of their mean size (0.22 eV without RPBE)", "signs": "agree"}, "clean": {"rev-vdW-DF2": 1.02, "r²SCAN+rVV10": 1.05, "optB88-vdW": 0.98, "RPBE": 1.9}}, "rise_from_the_clean_face_eV": {"rev-vdW-DF2": 0.54, "r²SCAN+rVV10": 0.62, "optB88-vdW": 0.47, "RPBE": 0.89, "range": "0.42 eV, 67% of their mean size (0.15 eV without RPBE)", "signs": "agree"}, "in_rev-vdW-DF2": {"bonded": "O to 1 Ir; C to 1 Ir", "bonded_on_the_clean_face": "O to 1 Ir; C to 1 Ir", "bonds_to_the_slab_Å": {"O1–Ir(s)": [2.11], "C2–Ir(s)": [2.02]}, "own_bonds_Å": {"O1–C2": 1.28, "C2–O3": 1.3, "O3–H4": 1.01}, "bader_charge_e": -0.2, "bader_charges_e": {"O1": -1.02, "C2": 1.33, "O3": -1.1, "H4": 0.59}, "work_function_eV": {"the_layer_alone": 6.01, "with_it": 6.05}, "wavenumbers_cm-1": "106 218 234 319 406 557 732 766 1190 1319 1442 2883", "to_the_nearest_spectators_Å": ["H4–Cl(l) 1.94", "O1–Cl(l) 2.99", "O1–Cl(l) 3.02"], "structure_Å": "O1 0.00 0.00 1.95; C2 0.65 -1.10 1.89; O3 1.05 -1.59 3.03; H4 1.54 -2.46 2.87; Ir(s) -0.38 0.48 -0.07; Ir(s) 0.96 -1.83 0.04; Cl(l) 2.55 -4.04 2.36; Cl(l) -2.86 -0.89 1.94; Cl(l) -1.42 2.65 2.27"}, "run_times": ["a search for a fragment's layers with the learned potential PET-MAD (112 atoms): 2,053 s on 16 vCPUs (AMD EPYC).", "anneals by molecular dynamics, and relaxations with a learned potential, and not DFT (104 atoms): 101 s on one shared H100.", "relaxations with a learned potential, and not DFT, 2 runs (104 to 108 atoms): 1 s each on one shared H100.", "rev-vdW-DF2 relaxation of a slab in our DFT code, 10 runs (104 to 108 atoms): 65 to 524 s each on 16 vCPUs (AMD EPYC, Intel Xeon).", "rev-vdW-DF2 single point on a slab in our DFT code, with a search for lower electronic states, 3 runs (104 to 108 atoms): 75 to 1,005 s each on 16 vCPUs (AMD EPYC, Intel Xeon).", "a search for a fragment's poses with the learned potential PET-MAD (100 atoms): 265 s on 16 vCPUs (AMD EPYC).", "a search for a fragment's poses among spectators with the learned potential PET-MAD (108 atoms): 448 s on 16 vCPUs (AMD EPYC).", "r²SCAN+rVV10 single point on a slab in our DFT code, with a search for lower electronic states, 2 runs (104 to 108 atoms): 242 to 264 s each on 16 vCPUs (AMD EPYC).", "optB88-vdW single point on a slab in our DFT code, with a search for lower electronic states, 2 runs (104 to 108 atoms): 56 to 112 s each on 16 vCPUs (AMD EPYC, Intel Xeon).", "RPBE single point on a slab in our DFT code, with a search for lower electronic states, 2 runs (104 to 108 atoms): 60 to 197 s each on 16 vCPUs (AMD EPYC, Intel Xeon).", "rev-vdW-DF2 force constants of an adsorbate by finite differences in our DFT code (108 atoms): 687 s on 16 vCPUs (AMD EPYC)."]}